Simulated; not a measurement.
{"formula": "PbSnF4", "space_group": "P4/nmm", "property": "effective masses", "method": {"name": "r²SCAN+rVV10 without spin–orbit coupling or phonons, as the bare bands' conductivity masses, averaged over each edge's carriers at 300 K", "program": "The DFT code and BoltzTraP2 26.3.1", "known_error": "In our tests against HSE06 with spin–orbit coupling, r²SCAN's mean masses were 8% off for the electrons of 12 semiconductors and 13% off for the holes of nine, which were mostly too light."}, "notes": ["A carrier's mass is the harmonic mean over directions.", "The distance to the next band is the least at one k-point, among the states within 0.1 eV of the edge.", "Spin–orbit coupling on its heavy atoms can change the masses markedly.", "Coordinates of k are in the reciprocal axes of the conventional cell.", "The remaining notes are on the crystal's structure and ground state.", "Without spin–orbit coupling, the gap in r²SCAN+rVV10 of a halide of Tl or Pb is typically about 10% too narrow.", "With spin–orbit coupling a gap in r²SCAN+rVV10 is usually too narrow, so it needn't be nearer the real one than the gap without."], "caution": "Some of these results are doubtful; see the notes after them.", "values": {"electron_mass_mₑ": 0.67, "electron_masses_by_direction_mₑ": {"in the ab plane": 0.49, "along c": 2.6}, "electron_density_of_states_mass_mₑ": 1.3, "effective_density_of_conduction_states_at_300_K_per_cm3": 3.9e+19, "conduction_bottom_at": "M", "distance_to_the_next_conduction_band_eV": 0.0, "hole_mass_mₑ": 2.7, "hole_masses_by_direction_mₑ": {"in the ab plane": 1.9, "along c": 18}, "hole_density_of_states_mass_mₑ": 9.5, "effective_density_of_valence_states_at_300_K_per_cm3": 7.4e+20, "valence_top_at": "near k = (0.24, 0.24, 0.44)", "distance_to_the_next_valence_band_eV": 0.33}, "structure": {"origin_choice": 2, "cell": {"a": 4.263, "c": 10.314}, "sites": [["Pb", "2c", 0.25, 0.25, 0.125], ["Sn", "2c", 0.25, 0.25, 0.6267], ["F", "2a", 0.75, 0.25, 0], ["F", "2c", 0.25, 0.25, 0.829], ["F", "4f", 0.75, 0.25, 0.3078]], "relaxed_in": "r²SCAN+rVV10", "starting_structure": "a calculated one from the Materials Project"}, "ground_state": {"method": "r²SCAN+rVV10", "program": "dft", "energy_above_hull_meV_per_atom": 0, "magnetic_order": "none"}, "notes_on_the_results": {"notes": ["Two bands meet at the conduction bottom.", "With spin–orbit coupling the conduction bottom is at Z, so the electrons' masses may differ from these."]}, "run_times": {"this_property": ["r²SCAN+rVV10 single point with band energies, 2 runs (12 atoms, 64 k-points): 6 s (bands at 1 k-point) and 10 s (bands at 40 k-points) on 4 vCPUs (AMD EPYC).", "r²SCAN+rVV10 single point with band energies, 5 runs (12 atoms, 64 k-points): from 9 s (bands at 249 k-points) to 14 s (bands at 320 k-points) on 16 vCPUs (AMD EPYC), summing to 51 s.", "BoltzTraP2, band interpolation and Boltzmann transport (12 atoms, 4 bands, 657 irreducible k-points): 25 s on 4 vCPUs (AMD EPYC).", "Together these used 16 vCPU-minutes."]}}